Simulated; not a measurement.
{"formula": "Ca2Mn2C2N", "space_group": "C2/m", "property": "magnetic ground state among collinear orders", "method": {"name": "r²SCAN", "program": "dft", "known_error": "On metals of V to Ni other than oxides and halides in our tests, it told rightly whether a magnet has a net moment or is an antiferromagnet in 82 of 96, made strong magnets' net moments 14% too large on average, and gave moments to 13 of 22 that have no magnetic order. Its competing phases and elements may have used any of our builds. Put on one zero, their energies agreed within 0.13 meV per atom in nine of ten, but about one magnetic run in fifty ended in another state."}, "notes": ["The moments are spins alone, and a site's is that within a sphere whose radius is about 0.4 of its atom's shortest bond.", "Plain r²SCAN's moments in the antiferromagnetic metals that we tested were about right where the measured ones are large, but 1 to 2 μB too high where those are about 2 μB or less. Plain r²SCAN also gives moments, small or large, to many metals that have no magnetic order."], "caution": "Some of these results are doubtful; see the notes after them.", "structure": {"cell": {"a": 10.396, "b": 3.359, "c": 6.237, "beta": 123.46}, "sites": [["Ca", "4i", 0.4338, 0, 0.6759], ["Mn", "4i", 0.1988, 0, 0.0822], ["C", "4i", 0.2024, 0, 0.7629], ["N", "2a", 0, 0, 0]], "relaxed_in": "r²SCAN", "starting_structure": "a calculated one from the Alexandria database"}, "values": {"magnetic_order": "antiferromagnetic", "kind_of_order_is_decided_in_this_method": true, "net_moment_μB_per_formula_unit": 0.0, "site_moments_μB": {"Mn": [1.77, -1.77], "C": [0.19, -0.19]}, "list_of_orders": [{"order": "the ground state's order (spins opposed in none of the Mn–Mn pairs at 2.49 Å, all at 3.67 Å and all at 5.00 Å)", "energy_meV_per_magnetic_atom": -162}, {"order": "spins opposed in none of the Mn–Mn pairs at 2.49 Å, all at 3.67 Å and none at 5.00 Å", "energy_meV_per_magnetic_atom": -154}, {"order": "spins opposed in all of the Mn–Mn pairs at 2.49 Å, all at 3.67 Å and all at 5.00 Å", "energy_meV_per_magnetic_atom": -76}, {"order": "spins opposed in none of the Mn–Mn pairs at 2.49 Å, none at 3.67 Å and all at 5.00 Å", "energy_meV_per_magnetic_atom": -3.0}, {"order": "parallel spins", "energy_meV_per_magnetic_atom": 0}]}, "ground_state": {"method": "r²SCAN", "program": "dft", "energy_above_hull_meV_per_atom": 63}, "notes_on_the_results": {"notes": ["By their coarse meshes of k-points, the list's energies can be several meV off.", "Spins are parallel out to 3.36 Å, and opposed in all of the Mn–Mn pairs at 3.67 Å and in all at 4.97 Å. The pairs that N bridges at over 140° are Mn–N–Mn at 3.67 Å (180°), all opposed.", "This is the lowest state found from 25 collinear starts. The list's distances and energies, per Mn, are from rougher runs with fewer k-points, on one structure close to the final one. With the two compared states relaxed and with the full k-points, this state lies 141 meV per Mn below parallel spins. The list leaves out further states, from +12.8 up."]}}